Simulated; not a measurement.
{"formula": "LaGa2Al6", "space_group": "P4/mmm", "property": "plasma frequency and Fermi velocity", "method": {"name": "r²SCAN", "program": "The DFT code and BoltzTraP2 26.3.1", "known_error": "In our tests on 28 metals, its plasma frequencies missed the measured ones by 13% in the median and were mostly too high, most of all in the magnets Fe and FeSn, at 1.7 and 2.6 times the measured."}, "notes": ["BoltzTraP2 interpolated the bands from 2023 irreducible k-points. The sums over the Fermi surface are at 300 K, without spin–orbit coupling. The plasma frequency is Drude's, unscreened. All electrons are taken to have one mean free path λ, which isn't calculated. Correlations that make electrons heavier are left out."], "values": {"plasma_frequency_eV": 5.96, "rms_fermi_velocity_1e5_m_per_s": 7.59, "resistivity_times_mean_free_path_1e-16_ohm_m2": 11.4, "lowest_plasma_frequency_eV": 4.67, "highest_plasma_frequency_eV": 6.52, "resistivity_times_mean_free_path_along_best_axis_1e-16_ohm_m2": 10.1, "resistivity_times_mean_free_path_along_worst_axis_1e-16_ohm_m2": 15.5}, "structure": {"cell": {"a": 4.149, "c": 9.641}, "sites": [["La", "1a", 0, 0, 0], ["Ga", "2h", 0.5, 0.5, 0.1298], ["Al", "1b", 0, 0, 0.5], ["Al", "1d", 0.5, 0.5, 0.5], ["Al", "4i", 0, 0.5, 0.2972]], "relaxed_in": "r²SCAN", "starting_structure": "a calculated one from the Alexandria database"}, "ground_state": {"method": "r²SCAN", "program": "dft", "energy_above_hull_meV_per_atom": 59, "magnetic_order": "none"}, "notes_on_the_results": {"notes": ["The plasma frequency is 6.52 eV in the ab plane and 4.67 along c, with a root mean square of 5.96. On their own k-mesh, these sums have 0.44 states per eV and atom at the Fermi level.", "The resistivity times λ is 10.1 × 10⁻¹⁶ Ω m² in the ab plane and 15.5 along c, with a harmonic mean of 11.4."]}, "run_times": {"this_property": ["r²SCAN single point with band energies, 2 runs (9 atoms, 256 k-points): 13 s (bands at 56 k-points) and 13 s (bands at 126 k-points) on 4 vCPUs (AMD EPYC).", "r²SCAN single point with band energies, 7 runs (9 atoms, 256 k-points): from 5 s (bands at 312 k-points) to 23 s (bands at 2,023 k-points) on 16 vCPUs (AMD EPYC), summing to 69 s.", "BoltzTraP2, band interpolation and Boltzmann transport, 5 runs (9 atoms, 5 bands): from 9 s (56 irreducible k-points) to 52 s (2,023 irreducible k-points) on 4 vCPUs (AMD EPYC), summing to 1.7 min.", "Together these used 27 vCPU-minutes."]}}